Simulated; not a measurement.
{"formula": "Li15Ge4", "space_group": "I-43d", "property": "plasma frequency and Fermi velocity", "method": {"name": "r²SCAN", "program": "The DFT code and BoltzTraP2 26.3.1", "known_error": "In our tests on 28 metals, its plasma frequencies missed the measured ones by 13% in the median and were mostly too high, most of all in the magnets Fe and FeSn, at 1.7 and 2.6 times the measured."}, "notes": ["BoltzTraP2 interpolated the bands from 47 irreducible k-points. The sums over the Fermi surface are at 300 K, without spin–orbit coupling. The plasma frequency is Drude's, unscreened. All electrons are taken to have one mean free path λ, which isn't calculated. Correlations that make electrons heavier are left out."], "structure": {"cell": {"a": 10.676}, "sites": [["Li", "12a", 0.375, 0, 0.25], ["Li", "48e", 0.0372, 0.376, 0.1526], ["Ge", "16c", 0.2082, 0.2082, 0.2082]], "relaxed_in": "r²SCAN", "starting_structure": "a calculated one from the Materials Project"}, "values": {"plasma_frequency_eV": 1.65, "rms_fermi_velocity_1e5_m_per_s": 2.18, "resistivity_times_mean_free_path_1e-16_ohm_m2": 44.7}, "ground_state": {"method": "r²SCAN", "program": "dft", "energy_above_hull_meV_per_atom": 0, "magnetic_order": "none"}, "notes_on_the_results": {"notes": ["On their own k-mesh, these sums have 0.35 states per eV and atom at the Fermi level."]}, "run_times": {"this_property": ["r²SCAN single point with band energies, 5 runs (38 atoms, 5×5×5 k-mesh): from 17 s (bands at 10 k-points) to 2.0 min (bands at 320 k-points) on 16 vCPUs (AMD EPYC), summing to 4.8 min.", "BoltzTraP2, band interpolation and Boltzmann transport, 3 runs (38 atoms, 6 bands): from 2 s (10 irreducible k-points) to 2 s (47 irreducible k-points) on 4 vCPUs (AMD EPYC), summing to 6 s.", "Together these used 77 vCPU-minutes."]}}